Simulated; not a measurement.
{"formula": "CsU(PO4)2", "space_group": "C2/m", "property": "magnetic ground state among collinear orders", "method": {"name": "r²SCAN+U (U = 1 eV on uranium)", "program": "dft", "known_error": "On oxides and halides of Ce and uranium we have tested it on only two measured magnets, which are too few to give its error."}, "notes": ["The moments are spins alone, and a site's is that within a sphere whose radius is about 0.4 of its atom's shortest bond.", "The values with spin–orbit coupling rest on a further run, with no atom moved and the spins started along c. All the others leave it out. A small change in an actinide's spin doesn't show that the coupling matters little.", "The moments on uranium are the spins alone, without the orbital moment, which opposes the spin and is usually as large or larger. The real moments on uranium, and their order, may be quite different, or they may vanish.", "In our tests on UO₂, CeO₂ and CeF₃, the gap in r²SCAN+U was about 1 to 3 eV too narrow (against the measured gaps in Chen and Kaltsoyannis, J. Phys. Chem. C 126, 11426, 2022; Lukens et al., Chemical Science, 2023; and Itoh et al., Journal of Luminescence, 2009).", "With spin–orbit coupling a gap in r²SCAN+U is usually too narrow, so it needn't be nearer the real one than the gap without."], "caution": "Some of these results are doubtful; see the notes after them.", "values": {"magnetic_order": "ferromagnetic", "kind_of_order_is_decided_in_this_method": false, "net_moment_μB_per_formula_unit": 1.0, "magnetisation_T": 0.052, "site_moments_μB": {"U": 0.9}, "with_spin_orbit": {"sizes_of_spin_moments_μB": {"U": 0.82}, "net_spin_moment_μB_per_formula_unit": 0.93}, "without_it_on_the_same_k_points": {"sizes_of_spin_moments_μB": {"U": 0.9}, "net_spin_moment_μB_per_formula_unit": 1.0}, "list_of_orders": [{"order": "spins opposed in half of the U–U pairs at 5.30 Å and none at 8.95 Å", "energy_meV_per_magnetic_atom": -0.1}, {"order": "spins opposed in half of the U–U pairs at 5.30 Å and all at 8.95 Å", "energy_meV_per_magnetic_atom": -0.1}, {"order": "spins opposed in none of the U–U pairs at 5.30 Å and all at 8.95 Å", "energy_meV_per_magnetic_atom": 0.0}, {"order": "parallel spins", "energy_meV_per_magnetic_atom": 0}, {"order": "spins opposed in all of the U–U pairs at 5.30 Å and all at 8.95 Å", "energy_meV_per_magnetic_atom": 0.1}]}, "structure": {"cell": {"a": 9.048, "b": 5.509, "c": 8.952, "beta": 93.5}, "sites": [["Cs", "2a", 0, 0, 0], ["U", "2c", 0, 0, 0.5], ["P", "4i", 0.3596, 0, 0.703], ["O", "4i", 0.2245, 0, 0.5851], ["O", "4i", 0.319, 0, 0.8605], ["O", "8j", 0.0464, 0.2735, 0.337]], "relaxed_in": "r²SCAN+U (U = 1 eV on uranium)", "starting_structure": "a calculated one from the Open Quantum Materials Database"}, "ground_state": {"method": "r²SCAN+U", "program": "dft", "energy_above_hull_meV_per_atom": 0}, "notes_on_the_results": {"notes": ["By their coarse meshes of k-points, the list's energies can be several meV off.", "The lowest orders that were compared lie within 1 meV per magnetic atom of each other, so in this method the crystal would order only below about 10 K, if at all, unless other pairs of spins couple more strongly.", "The crystal's relaxation moved far from the starting structure.", "The magnetic order is undecided, since the lowest states are too close to rank with confidence. One of them has opposed spins and no net moment, and the values are for another.", "No state is clearly lower than this one, of those found from seven collinear starts. The list's distances and energies, per U, are from rougher runs with fewer k-points, on the structure relaxed from parallel spins. With the full k-points, and relaxed only where that promised a gain, the best other state lies 0.1 meV per U lower. That is so slight that parallel spins are shown by convention. The gap depends on the order: in r²SCAN+U and on the same k-points, another state, with opposed spins and no net moment, has a gap that is 0.07 eV wider. The list leaves out further states, from +0.1 up.", "The electrons with a U may settle in several states, and this is the lowest that a search found in this cell."]}}